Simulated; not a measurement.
{"formula": "BiMgF5", "space_group": "C2/c", "property": "Bader charges", "method": {"name": "r²SCAN, with Bader's analysis of the density", "program": "our DFT code", "known_error": "In our tests on over 100 crystals, our DFT code's and VASP's mean charges of an element differed by 0.01 e in the median, and by about 0.3 e at most, in perchlorates, where our DFT code's match a calculation with all the electrons."}, "notes": ["A Bader charge is not an oxidation state: in a salt it's usually smaller, and in an alloy it also counts how the atoms share the space.", "Our own script averages the atoms' charges, and gives any maximum of the density on a bond between two like atoms of a non-metal or metalloid to those atoms.", "The values leave out spin–orbit coupling.", "The remaining notes are on the crystal's structure and ground state.", "Without spin–orbit coupling, the gap in r²SCAN of a compound of Pb, Bi or Po can be far wider than the real one, as it is in PbTe and Bi₂Te₃.", "With spin–orbit coupling a gap in r²SCAN is usually too narrow, so it needn't be nearer the real one than the gap without."], "caution": "The crystal's structure or ground state is in some doubt; see the notes after the results.", "values": {"mean_charges_e": {"Bi": 2.3, "Mg": 1.8, "F": -0.82}, "mean_basin_volumes_Å3": {"Bi": 17.0, "Mg": 4.5, "F": 16.5}}, "structure": {"cell": {"a": 9.099, "b": 6.634, "c": 7.668, "beta": 114.81}, "sites": [["Bi", "4e", 0, 0.4455, 0.25], ["Mg", "4a", 0, 0, 0], ["F", "4e", 0, 0.0831, 0.25], ["F", "8f", 0.002, 0.3018, 0.9577], ["F", "8f", 0.2353, 0.006, 0.6182]], "relaxed_in": "r²SCAN", "starting_structure": "a calculated one from the Alexandria database"}, "ground_state": {"method": "r²SCAN", "program": "our DFT code", "energy_above_hull_meV_per_atom": 61, "magnetic_order": "none"}, "notes_on_the_results": {"notes": ["The remaining notes are on the crystal's structure and ground state.", "Learned potentials relaxed some other structures of this formula and put them higher, and DFT didn't calculate them, so one may still be lower."]}, "run_times": {"this_property": ["Our DFT code, r²SCAN single point with Bader charges (14 atoms, 192 k-points): 21 s on 4 vCPUs (AMD EPYC)."]}}